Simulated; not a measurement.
{"formula": "C11H18F3NO3", "space_group": "P2_1/m", "property": "effective masses", "method": {"name": "r²SCAN+rVV10 without spin–orbit coupling or phonons, as the bare bands' conductivity masses, averaged over each edge's carriers at 300 K", "program": "The DFT code and BoltzTraP2 26.3.1"}, "notes": ["A carrier's mass is the harmonic mean over directions.", "The distance to the next band is the least at one k-point, among the states within 0.1 eV of the edge.", "A density-of-states mass gives the effective density of states at 300 K, and can lie under the conductivity mass where a band isn't parabolic.", "Values are capped at 50 mₑ. A heavier mass is only rough, and the interpolation's noise can make it far too light.", "Coordinates of k are in the reciprocal axes of the conventional cell.", "The remaining notes are on the crystal's structure and ground state.", "In a crystal of molecules, the gap in r²SCAN+rVV10 was typically 35 to 45% narrower than by G₀W₀ in our tests."], "structure": {"cell": {"a": 6.513, "b": 8.979, "c": 10.931, "beta": 100.55}, "sites": [["C", "2e", 0.0917, 0.25, 0.0671], ["C", "2e", 0.582, 0.25, 0.5798], ["C", "2e", 0.9187, 0.25, 0.948], ["C", "4f", 0.1856, 0.0733, 0.6204], ["C", "4f", 0.3829, 0.1038, 0.7159], ["C", "4f", 0.4081, 0.5154, 0.8165], ["C", "4f", 0.4226, 0.6099, 0.3452], ["H", "2e", 0.2332, 0.25, 0.8203], ["H", "2e", 0.4977, 0.25, 0.8571], ["H", "4f", 0.0462, 0.0929, 0.6603], ["H", "4f", 0.1756, 0.1392, 0.5358], ["H", "4f", 0.1891, 0.5437, 0.5939], ["H", "4f", 0.2691, 0.5224, 0.8587], ["H", "4f", 0.2837, 0.612, 0.2715], ["H", "4f", 0.43, 0.623, 0.7747], ["H", "4f", 0.4191, 0.5108, 0.4022], ["H", "4f", 0.4567, 0.5073, 0.1111], ["O", "2e", 0.5882, 0.25, 0.469], ["O", "2e", 0.7374, 0.25, 0.9686], ["O", "2e", 0.9817, 0.25, 0.8466], ["N", "2e", 0.3707, 0.25, 0.7834], ["F", "2e", 0.2849, 0.25, 0.04], ["F", "4f", 0.0774, 0.1291, 0.1382]], "relaxed_in": "r²SCAN+rVV10", "starting_structure": "a measured one from the Crystallography Open Database"}, "values": {"electron_mass_mₑ": 44, "electron_masses_by_direction_mₑ": {"along b": 33, "at 4° from a": 34, "at 4° from the normal to the ab plane": "over 50"}, "electron_density_of_states_mass_mₑ": 17, "effective_density_of_conduction_states_at_300_K_per_cm3": 1.8e+21, "conduction_bottom_at": "zone-boundary point k = (0, 0, 0.5)", "distance_to_the_next_conduction_band_eV": 0.0, "hole_mass_mₑ": 9.7, "hole_masses_by_direction_mₑ": {"along b": 3.3, "at 2° from c": "over 50", "at 2° from the normal to the bc plane": "over 50"}, "hole_density_of_states_mass_mₑ": 12, "effective_density_of_valence_states_at_300_K_per_cm3": 1e+21, "valence_top_at": "Γ", "distance_to_the_next_valence_band_eV": 0.02}, "ground_state": {"method": "r²SCAN+rVV10", "program": "dft", "energy_above_hull_meV_per_atom": 179, "magnetic_order": "none"}, "notes_on_the_results": {"notes": ["Electrons, whose edge lies at the zone-boundary point k = (0, 0, 0.5): 33.2 mₑ along b, 33.8 at 4° from a and 120 at 4° from the normal to the ab plane, with a harmonic mean of 44.3. Their density-of-states mass, with all bands and valleys, is 17.3 mₑ. At the edge's own wavevector, the next band lies 0.02 eV higher. Among the states within 0.1 eV of the edge, that vertical distance falls to zero.", "The valence band comes within 0.02 eV of its top at the zone-boundary point k = (0, 0, 0.5) too.", "Holes, whose edge lies at Γ: 3.26 mₑ along b, 570 at 2° from c and over 1500 at 2° from the normal to the bc plane, with a harmonic mean of 9.69. Their band comes within 0.02 eV of that edge at the zone-boundary point k = (0, 0, 0.5), where the gap counts as direct. Their density-of-states mass, with all bands and valleys, is 12.0 mₑ. At the edge's own wavevector, the next band lies 0.23 eV lower. Among the states within 0.1 eV of the edge, that vertical distance falls to about 0.02 eV.", "The remaining notes are on the crystal's structure and ground state.", "Its volume ends 6% smaller than in the measured structure from which it began. The calculation leaves out thermal and zero-point expansion."], "on_the_method": {"known_error": "We have no test on crystals of molecules or on bands as narrow as its electrons' and holes', whose masses depend strongly on the functional, and whose real carriers often hop as small polarons."}}, "run_times": {"this_property": ["r²SCAN+rVV10 single point with band energies, 6 runs (72 atoms, 16 k-points): from 9 s (bands at 32 k-points) to 96 s (bands at 320 k-points) on 16 vCPUs, summing to 5.1 min.", "BoltzTraP2, band interpolation and Boltzmann transport (72 atoms, 4 bands, 304 irreducible k-points): 3 s on 4 vCPUs (AMD EPYC).", "Together these used 82 vCPU-minutes."]}}